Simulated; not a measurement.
{"formula": "AuAlSn", "space_group": "C2/m", "property": "band gap", "method": {"name": "HSE06, without phonons or spin–orbit coupling", "program": "dft", "known_error": "In our tests HSE06 closed several narrow gaps, of up to 0.3 eV, and an optical one of 0.75 eV. A zero can also be false where the real crystal has a lower symmetry."}, "notes": ["The remaining notes are on the crystal's structure and ground state.", "r²SCAN puts grey tin, the reference for Sn, about 0.1 eV per atom too far below white tin, the metal (against the real difference in Mehl et al., arXiv:2010.07168). So a metal's formation energy can be about 0.1 eV too high for each Sn atom, as our fit to measured intermetallics also finds, with a wide scatter. That changes its energy above the hull only where elemental Sn is a competing phase."], "caution": "The crystal's structure or ground state is in some doubt; see the notes after the results.", "structure": {"cell": {"a": 6.727, "b": 5.457, "c": 6.975, "beta": 104.72}, "sites": [["Au", "4i", 0.1877, 0, 0.7826], ["Al", "4g", 0, 0.2538, 0], ["Sn", "4i", 0.2554, 0, 0.386]], "relaxed_in": "r²SCAN", "starting_structure": "a calculated one from the Alexandria database"}, "values": {"band_gap_eV": 0.0, "band_gap_with_spin_orbit_eV": null}, "ground_state": {"method": "r²SCAN", "program": "dft", "energy_above_hull_meV_per_atom": 112, "band_gap_eV": 0.0, "band_gap_with_spin_orbit_eV": 0.0, "magnetic_order": "none"}, "notes_on_the_results": {"notes": ["HSE06 with spin–orbit coupling wasn't run, since so plain a metal would have no gap with it either.", "The remaining notes are on the crystal's structure and ground state.", "Started from a learned potential's guess instead, DFT relaxes the crystal into another form, with space group C2/m and 21.05 Å³ per atom, which is 11 meV per atom lower, and which the energy above the hull doesn't count."]}, "run_times": {"this_property": ["HSE06 single point with band energies (6 atoms, 147 k-points, bands at 13 k-points): 25 s on 16 vCPUs (Intel Xeon)."]}}